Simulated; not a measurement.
{"formula": "Fe4Co8GaSi3", "space_group": "R-3m", "property": "magnetocrystalline anisotropy and orbital moments", "method": {"name": "r²SCAN with spin–orbit coupling, in the projected form, by second variation, summed by tetrahedra", "program": "dft", "known_error": "On 20 ferromagnetic metals in our tests, given their measured structures and orders, it had the measured easy direction for 16 and the anisotropy constant within a factor of two for 10, but another order can reverse its sign. r²SCAN has no unique form for spins that can tilt. On 60 random magnets with small cells, in the DFT code but with smearing, older PAW data and coarser k-meshes, the spin–orbit part in its multicollinear form, which we trust less, differed from the projected form's by a median of 21%, and had the other sign for 6. In the projected form, second variation came within 10% of self-consistent runs for 56 of the 58 of those that had both."}, "notes": ["The anisotropy is for 0 K, and includes the dipolar energy. We haven't tested the orbital moments against measurements.", "An element's sites are numbered as they come in the structure.", "The remaining notes are on the crystal's structure and ground state.", "r²SCAN can give a metal moments that are too large, or that the real one lacks, and can choose the wrong order."], "values": {"anisotropy_constant_MJ_per_m3": -0.011, "anisotropy_energy_meV_per_magnetic_atom": -0.0011, "easy_plane_at_right_angles_to": "c", "direction_is_clear_of_the_k_point_error": true, "field_that_turns_it_out_of_the_plane_T": 0.019, "spin_magnetisation_T": 1.51, "orbital_moments_μB": {"spins along c": {"Fe1": 0.042, "Fe2": 0.044, "Co1": 0.036, "Co2": 0.038, "Co3": 0.044, "Co4": 0.039, "Si2": -0.003}, "spins along a": {"Fe1": 0.042, "Fe2": 0.044, "Co1": 0.04, "Co2": 0.038, "Co3": 0.042, "Co4": 0.037, "Si2": -0.003}}}, "structure": {"cell": {"a": 3.971, "c": 38.906}, "sites": [["Fe", "6c", 0, 0, 0.1253], ["Fe", "6c", 0, 0, 0.3751], ["Co", "6c", 0, 0, 0.0643], ["Co", "6c", 0, 0, 0.1875], ["Co", "6c", 0, 0, 0.311], ["Co", "6c", 0, 0, 0.4381], ["Ga", "3a", 0, 0, 0], ["Si", "3b", 0, 0, 0.5], ["Si", "6c", 0, 0, 0.2498]], "relaxed_in": "r²SCAN", "starting_structure": "a calculated one from the Materials Project"}, "ground_state": {"method": "r²SCAN", "program": "dft", "energy_above_hull_meV_per_atom": 0, "magnetic_order": "ferromagnetic"}, "notes_on_the_results": {"notes": ["Spin–orbit coupling is added to the collinear state by second variation. In r²SCAN the spin moments within atomic spheres are Fe1 3.06, Fe2 3.04, Co1 1.46, Co2 1.48, Co3 1.51, Co4 1.46, Ga −0.04 μB. The magnetic atoms are taken to be those of Fe1, Fe2, Co1, Co2, Co3 and Co4.", "The spins lie in the plane at right angles to c. Along c they cost 0.0011 meV per magnetic atom more, so K = −0.0115 MJ/m³, to within about 0.0014 from the k-points and how they are summed.", "In meV per magnetic atom, the energy along a less that along c is made of −0.0010 from spin–orbit coupling in second variation with smearing, +0.0001 from removing the smearing and −0.0001 from the dipolar fields between the atoms (without a sample's shape). Half the change in each element's spin–orbit energy is Fe +0.0006, Co −0.0018, Ga +0.0002, Si −0.0001. That splits what two elements cause together equally between them, and would add up to the first part if second order were exact.", "Orbital moments are means over a site's atoms, projected on orthogonalised (Löwdin) atomic orbitals, in second variation, and positive where parallel to the atom's spin.", "As a magnet it has no easy axis, and so no magnetic hardness.", "The dipolar part is summed over the spin density of the run without spin–orbit coupling. It leaves out each atom's field on itself, taking an atom to be all the points that lie nearest to it.", "In its projected form, r²SCAN sees the spin density only along the direction that is being tested, so a tilt of the spins away from that direction has no exchange field.", "The finest k-mesh has 2,048 points. The directions' energies are summed on it by tetrahedra, which have no smearing but converge more slowly with the k-mesh. The density, the spin and orbital moments and the elements' shares have a Gaussian smearing of 0.1 eV. The PAW data and the cutoff, of 561 eV, are the defaults of the DFT code."]}, "run_times": {"this_property": ["r²SCAN single point (16 atoms, 256 k-points, spin-polarised): 23 s on 4 vCPUs (Intel Xeon).", "NumPy and SciPy, dipolar sum over the spin density: 9 s on 4 vCPUs (Intel Xeon).", "r²SCAN single point with force-theorem magnetic anisotropy, continued from the converged state, 2 runs (16 atoms, 256 k-points, spin-polarised): 68 s and 4.1 min (2,048-point k-mesh for the non-self-consistent bands) on 4 vCPUs (Intel Xeon).", "Together these used 23 vCPU-minutes."]}}